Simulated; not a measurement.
{"formula": "K3NaPu2O9", "space_group": "P-3m1", "property": "relaxed structure and formation energy", "method": {"name": "r²SCAN", "program": "dft", "known_error": "On compounds of Pa to Cm in our tests, with or without rVV10, it missed over 50 measured formation enthalpies by 0.07 to 0.08 eV per atom and 147 volumes by 2.2% on average."}, "notes": ["A learned potential took the relaxation's first steps, and DFT finished it. No distortion of lower symmetry was looked for, except any that an order of spins or orbitals brings, so the crystal may be unstable against one.", "The values with spin–orbit coupling rest on a further run, with no atom moved and the spins started along c. All the others leave it out. With Pa to Cm we haven't tested the coupling's effect on the formation energy against measurement, and it can differ much between functionals and between programs.", "The hull is built from a list of measured and predicted phases of these elements, in the same method. Most of those were relaxed by a learned potential and then loosely by DFT, which in a few left the potential's cell as it was.", "In our tests the cohesive energies of Th to Cm missed by up to 1 eV per atom.", "The density takes Pu's mass number as 244.", "A label such as K1 counts that element's sites, in the structure's order.", "The formation energy is relative to bcc K, bcc Na, distorted δ-Pu (not its usual form, antiferromagnetic in r²SCAN, unlike the real metal) and O₂ molecules.", "Our list of phases has no other structure of this formula, so none was compared.", "A partly filled 5f shell has several states in r²SCAN, and a calculation can end in one that is up to 0.1 eV per atom above the lowest, with another gap and another ranking of the magnetic orders.", "The moments on plutonium are the spins alone, without the orbital moment, which opposes the spin and is usually as large or larger. The real moments on plutonium, and their order, may be quite different, or they may vanish.", "Plutonium has no stable isotope, so this crystal is radioactive.", "With spin–orbit coupling a gap in r²SCAN is usually too narrow, so it needn't be nearer the real one than the gap without.", "r²SCAN can choose the wrong magnetic order, or give one to a crystal that really has none."], "values": {"formation_energy_eV_per_atom": -2.3, "energy_above_hull_meV_per_atom": 47, "cohesive_energy_eV_per_atom": 4.68, "band_gap_eV": 1.68, "gap_is_direct": true, "least_direct_gap_eV": 1.68, "density_g_per_cm3": 5.6, "volume_Å3_per_atom": 15.26, "magnetic_order": "antiferromagnetic", "kind_of_order_is_decided_in_this_method": true, "net_moment_μB_per_formula_unit": 0.0, "formation_energy_with_spin_orbit_eV_per_atom": -2.379, "band_gap_with_spin_orbit_eV": 1.25, "dimensions_of_bonding": 3, "is_polar": false, "nearest_neighbours_Å": {"Pu–O": 1.91, "Na–O": 2.35, "K–O": 2.96}, "neighbours": {"K1": "12 O (6 at 2.97 and 6 at 2.99 Å) [KO₁₂ cuboctahedron]", "K2": "12 O (3 at 2.96, 6 at 3.01 and 3 at 3.11 Å) [KO₁₂ cuboctahedron]", "Na": "6 O at 2.35 Å [NaO₆ octahedron]", "Pu": "6 O (3 at 1.91 and 3 at 2.11 Å) [PuO₆ octahedron, uneven bonds]", "O1": "2 Pu at 2.11 Å (180° apart) and 4 K (2 at 2.99 and 2 at 3.11 Å)", "O2": "1 Pu at 1.91 Å, 1 Na at 2.35 Å and 4 K (1 at 2.96, 1 at 2.97 and 2 at 3.01 Å)"}, "shortest_distances_of_other_pairs_Å": {"K–Pu": 3.6, "K–Na": 3.63}, "lowest_mixture_of_other_formulas": [{"formula": "K4NaPu3O12", "space_group": "Im-3m", "share_of_atoms": 0.857, "formation_energy_eV_per_atom": -2.5, "structure_is_from": "Alexandria"}, {"formula": "KO2", "space_group": "P2_1/c", "share_of_atoms": 0.086, "formation_energy_eV_per_atom": -0.941, "structure_is_from": "the Materials Project"}, {"formula": "Na5PuO6", "space_group": "C2/m", "share_of_atoms": 0.057, "formation_energy_eV_per_atom": -2.166, "structure_is_by_analogy": true}], "energy_above_that_mixture_meV_per_atom": 47}, "structure": {"cell": {"a": 5.979, "c": 7.393}, "sites": [["K", "1a", 0, 0, 0], ["K", "2d", "1/3", "2/3", 0.35], ["Na", "1b", 0, 0, 0.5], ["Pu", "2d", "1/3", "2/3", 0.837], ["O", "3e", 0.5, 0, 0], ["O", "6i", 0.1819, 0.8181, 0.6896]], "relaxed_in": "r²SCAN", "before_relaxation": {"source": "a calculated one from the Alexandria database", "space_group": "P-3m1", "cell": {"a": 6.07, "c": 7.508}, "sites": [["K", "1a", 0, 0, 0], ["K", "2d", "1/3", "2/3", 0.3512], ["Na", "1b", 0, 0, 0.5], ["Pu", "2d", "1/3", "2/3", 0.8396], ["O", "3e", 0.5, 0, 0], ["O", "6i", 0.1826, 0.8174, 0.6917]]}}, "notes_on_the_results": {"notes": ["Through its 6 O, Na shares corners with 6 Pu. Through its 6 O, Pu shares corners with 3 Na and 3 Pu (Pu–O–Pu 180°). That count leaves out K.", "The band gap is direct, at A. r²SCAN puts the filled 5f levels of plutonium too high and the empty ones too low, so the real gap may be much wider than r²SCAN's, as it was by 1.5 to 2 eV in our tests of three dioxides."]}, "run_times": {"relaxation_and_ground_state": ["The learned potential PET-OMat, first guess at the structure, which DFT may not use (15 atoms): 11 s on 4 vCPUs (AMD EPYC).", "r²SCAN single point, 7 runs: from 3 s (15 atoms, 36 k-points, light settings) to 18 s (30 atoms, 24 k-points, spin-polarised, light settings) on 4 vCPUs, summing to 92 s.", "r²SCAN single point, 14 runs (spin-polarised): from 9 s (30 atoms, 18 k-points, light settings) to 35 s (30 atoms, 24 k-points, light settings) on 16 vCPUs, summing to 4.9 min.", "r²SCAN relaxation (15 atoms, 36 k-points, spin-polarised, 6 steps): 93 s on 4 vCPUs (Intel Xeon).", "r²SCAN single point with band energies, 2 runs (15 atoms, 240 k-points, spin-polarised): 19 s (bands at 11 k-points) and 46 s (bands at 40 k-points) on 16 vCPUs.", "r²SCAN single point with band energies (15 atoms, 36 k-points, bands at 8 k-points, spin-polarised): 69 s on 4 vCPUs (Intel Xeon).", "r²SCAN+SOC single point with band energies, 2 runs (15 atoms, 36 k-points): 25 s (bands at 8 k-points) and 2.2 min (with a search for the band edges over many further k-points) on 16 vCPUs.", "Together these used 2.6 vCPU-hours."]}}